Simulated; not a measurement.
{"formula": "Ti3Rh2Pd3", "space_group": "P-62m", "property": "relaxed structure and formation energy", "method": {"name": "r²SCAN", "program": "dft", "known_error": "On alloys and other crystals with few anions or none in our tests, it missed measured formation enthalpies by 0.05 eV per atom and volumes by 1.5% on average. Its competing phases and elements may have used any of our builds. Put on one zero, their energies agreed within 0.13 meV per atom in nine of ten, but about one magnetic run in fifty ended in another state."}, "notes": ["A learned potential took the relaxation's first steps, and DFT finished it. No distortion of lower symmetry was looked for, except any that an order of spins or orbitals brings, so the crystal may be unstable against one.", "The hull is built from a list of measured and predicted phases of these elements, in the same method. Most of those were relaxed by a learned potential and then loosely by DFT, which in a few left the potential's cell as it was.", "In our tests the cohesive energies of 22 transition metals missed by 0.4 eV per atom on average, and a compound carries its elements' errors in proportion.", "The states at the Fermi level are averaged over about 0.1 eV.", "The formation energy is relative to ω-Ti (lower in r²SCAN than its usual form), fcc Rh and fcc Pd (ferromagnetic in r²SCAN, unlike the real metal; the moments lower that metal by about 10 meV per Pd atom).", "Our list of phases has no other structure of this formula, so none was compared."], "structure": {"cell": {"a": 6.935, "c": 2.921}, "sites": [["Ti", "3f", 0.3992, 0, 0], ["Rh", "2d", "1/3", "2/3", 0.5], ["Pd", "3g", 0.7712, 0, 0.5]], "relaxed_in": "r²SCAN", "before_relaxation": {"source": "a calculated one from the Alexandria database", "space_group": "P-62m", "cell": {"a": 7.01, "c": 2.913}, "sites": [["Ti", "3f", 0.3977, 0, 0], ["Rh", "2d", "1/3", "2/3", 0.5], ["Pd", "3g", 0.7705, 0, 0.5]]}}, "values": {"formation_energy_eV_per_atom": -0.665, "energy_above_hull_meV_per_atom": 73, "cohesive_energy_eV_per_atom": 5.32, "band_gap_eV": 0.0, "states_at_fermi_level_per_eV_per_atom": 0.87, "unenhanced_sommerfeld_coefficient_mJ_per_K2_per_mol_of_atoms": 2.05, "density_g_per_cm3": 9.13, "volume_Å3_per_atom": 15.21, "magnetic_order": "none", "dimensions_of_bonding": 3, "is_polar": false, "nearest_neighbours_Å": {"Ti–Rh": 2.57, "Rh–Pd": 2.75}, "neighbours": {"Ti": "4 Rh at 2.57 Å, 6 Pd (4 at 2.81 and 2 at 2.96 Å) and 2 Ti at 2.92 Å", "Rh": "6 Ti at 2.57 Å, 3 Pd at 2.75 Å and 2 Rh at 2.92 Å", "Pd": "2 Rh at 2.75 Å, 4 Pd (2 at 2.75 and 2 at 2.92 Å) and 6 Ti (4 at 2.81 and 2 at 2.96 Å)"}, "lowest_mixture_of_other_formulas": [{"formula": "Ti9Rh11", "space_group": "I4/m", "share_of_atoms": 0.455, "formation_energy_eV_per_atom": -0.842, "structure_is_from": "our own calculations"}, {"formula": "TiPd2", "space_group": "Immm", "share_of_atoms": 0.409, "formation_energy_eV_per_atom": -0.649, "structure_is_from": "the Materials Project"}, {"formula": "TiPd3", "space_group": "P6_3/mmc", "share_of_atoms": 0.136, "formation_energy_eV_per_atom": -0.658, "structure_is_from": "the Materials Project"}], "energy_above_that_mixture_meV_per_atom": 73}, "notes_on_the_results": {"notes": ["No lower state came from starting with parallel or opposed spins."]}, "run_times": {"relaxation_and_ground_state": ["The learned potential PET-MAD, first guess at the structure, which DFT may not use (8 atoms): 9 s on 4 vCPUs (Intel Xeon).", "r²SCAN single point, 14 runs: from 6 s (8 atoms, 300 k-points, light settings) to 40 s (8 atoms, 300 k-points, spin-polarised, light settings) on 4 vCPUs (AMD EPYC), summing to 4.7 min.", "r²SCAN single point, 3 runs (16 atoms, 216 k-points, spin-polarised, light settings): 22 to 25 s each on 16 vCPUs (AMD EPYC), summing to 72 s.", "r²SCAN relaxation (8 atoms, 351 k-points, 4 steps): 13 s on 4 vCPUs (AMD EPYC).", "r²SCAN relaxation (8 atoms, 833 k-points, 4 steps): 11 s on 16 vCPUs (AMD EPYC).", "r²SCAN single point with band energies (8 atoms, 504 k-points, bands at 176 k-points): 30 s on 4 vCPUs (AMD EPYC).", "Together these used 44 vCPU-minutes."]}}